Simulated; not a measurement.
{"step": "H in the O vacancy + H on a nearby anion → the vacancy + H₂, in a cell of charge +2", "site": "a vacancy of O", "place": "1.2 Å into the amorphous Al₂O₃ from interface 1, bixbyite In₂O₃(001) under amorphous Al₂O₃", "stack": "amorphous Al₂O₃ on bixbyite In₂O₃(001)", "series": ["the reactions of one O vacancy (at O193, a vacancy of O) in a stack of amorphous Al₂O₃ on bixbyite In₂O₃(001), by the reagent", "the step H in the O vacancy + H on a nearby anion → the vacancy + H₂, in a cell of charge +2, at the O vacancy of amorphous Al₂O₃ in a stack of amorphous Al₂O₃ on bixbyite In₂O₃(001), by its depth at interface 1, bixbyite In₂O₃(001) under amorphous Al₂O₃"], "model": "The clean cell has 230 atoms and is 10.2 × 10.2 Å in the plane. It repeats 15 Å of bixbyite In₂O₃ and 12 Å of amorphous Al₂O₃, with no vacuum. The periodic stack has 15 Å of bixbyite In₂O₃(001), at its own lattice, and 12 Å of amorphous Al₂O₃, with two abrupt interfaces and no hydrogen. The glass was melted and quenched between the crystal's faces, with springs to keep the crystal whole, on the learned potential NEP89, and then annealed on the learned potential PET-MAD, while a restraint kept the layers from polarising along the normal. This one was chosen from 8 that r²SCAN relaxed, by their energies, gaps, built-in fields and odd coordinations. r²SCAN aged it by keeping whichever of 140 local disturbances lowered it, and relaxed its atoms and its period. It is one model of many possible local structures. The disorder of so small a cell leaves a built-in field of about 0.5 V/nm in the film, in HSE06, which shifts its levels with depth.", "method": "Plane-wave PAW DFT in our DFT code, with waves that fade out about a cutoff of 510 eV and end at 561, the one k-point (¼, ¼, ¼) and 0.01 eV of Gaussian smearing. A model of springs sketched routes for this step, with its possible partners and the sides from which they meet. A learned potential followed those, and proposed 4 routes. The meta-GGA r²SCAN took a single point at each one's top, and relaxed the ends of each, with all atoms free in a fixed lattice. It ran a climbing-image nudged elastic band of five inner images on 2 of them, and the one with about the lowest top is given, with a preference for the named bonds and for low ends. The screened hybrid HSE06 then relaxed that route's ends and band again. The values in the double range-separated hybrid HISS are single points on HSE06's structures. A charge's periodic images are removed by this study's own solution of Komsa and Pasquarello's model for layered dielectrics. A band edge is the bulk's in the same functional, lined up by the potential in its layer. Every functional's start, top and end were solved with a search for lower electronic states. This is one step at one site of one model, and another mechanism can be lower. The energies have no vibrations, tunnelling or temperature.", "known_errors": "Against 10 measured activation energies of H₂'s reaction with dangling bonds and of the H's loss, with zero-point terms, HSE06 was 0.35 eV off on average (16% of their size). That missed our marks, but beat predicting no change between like cases. The others' mean misses were: HISS 0.36 eV (17%), r²SCAN 0.39 eV (18%). At the Si and Ge of a channel, its barriers counted from H₂ in the gas were on average 0.33 eV too low (21%), and its energies to free an H atom 0.48 eV too high (18%). Some of the measured barriers count from H₂ dissolved in the oxide, which could move that first error by 0.1 eV (6%) either way. Those are all in Si, SiGe, SiC or SiO₂, and no other material's, passivant's or step's energy was checked. In 162 cases drawn at random, a wider search from another seed found a top over 0.1 eV lower in r²SCAN for 11, by up to 1.05 eV (65% of its barrier). In 124 cases, VASP's r²SCAN barrier on the same structures differed by 0.01 eV on average (0.9%).", "notes": ["In r²SCAN another route's start, with the reactants placed otherwise, lies 0.09 eV under this one's, so the barrier from there is that much higher.", "The two paths differ in whether Al156–O206 changes, so some of the functionals' spread may come from that."], "conventions": "The reaction energy is the end's less the start's. Each is this route's own local minimum, with the reactants or the products side by side, and their lowest form can lie well under it. Atoms keep their numbers in the clean stack, but for added ones and the site's own H, which follow those, and z runs across the layers. Each near atom is given in one periodic image, so a bond may cross the cell's edge. An IAO charge is an atom's charge in our DFT code's intrinsic atomic orbitals. This thin cell's gap is wider than the bulk's, so it can hold a carrier on atoms that it would leave in a thick layer.", "bonds_in_HSE06": {"broken": ["Al130–O219", "Al147–H231", "Al153–O215", "Al156–O206", "O190–H232"], "formed": ["In47–O219", "Al125–O215", "Al130–O190", "H231–H232"]}, "barrier_eV": {"HSE06": 0.76, "HISS": 0.82, "r²SCAN": 0.63}, "reverse_barrier_eV": {"HSE06": 0.44, "HISS": 0.55, "r²SCAN": 0.4}, "reaction_energy_eV": {"HSE06": 0.33, "HISS": 0.27, "r²SCAN": 0.23}, "agreement_of_the_functionals": {"spread_of_the_barrier": "0.19 eV, or 25% of HSE06's barrier", "all_give_the_reaction_energy_one_sign": true}, "paths": {"HSE06": {"distance_along_it_angstrom": [0.0, 0.51, 1.27, 2.04, 2.7, 3.25, 3.71], "uncorrected_energy_eV": [0.0, 0.02, 0.28, 0.72, 0.42, 0.3, 0.28], "lengths_angstrom": {"In47–O219": [2.59, 2.6, 2.26, 2.19, 2.22, 2.22, 2.22], "In48–H231": [2.89, 2.81, 2.78, 2.95, 2.97, 3.1, 3.17], "Al125–O215": [2.41, 2.16, 1.98, 1.98, 1.99, 2.0, 2.0], "Al130–O190": [2.64, 2.36, 1.94, 1.85, 1.77, 1.77, 1.77], "Al130–O219": [1.84, 1.87, 2.57, 2.97, 2.88, 2.84, 2.85], "Al147–H231": [1.63, 1.64, 1.66, 1.88, 2.12, 2.23, 2.3], "Al151–H231": [2.96, 2.96, 2.98, 2.89, 2.79, 2.76, 2.8], "Al153–O215": [1.98, 2.16, 2.47, 2.49, 2.46, 2.43, 2.4], "Al156–O206": [2.16, 2.22, 2.21, 2.28, 2.36, 2.45, 2.6], "O190–H232": [0.97, 0.97, 0.98, 1.33, 1.98, 2.32, 2.46], "H231–H232": [1.74, 1.87, 1.69, 0.94, 0.76, 0.76, 0.76]}}, "r²SCAN": {"distance_along_it_angstrom": [0.0, 0.53, 1.05, 1.66, 2.15, 2.94, 3.76], "uncorrected_energy_eV": [0.0, 0.02, 0.19, 0.31, 0.6, 0.28, 0.19], "lengths_angstrom": {"In47–O219": [2.57, 2.57, 2.36, 2.2, 2.19, 2.22, 2.22], "In48–H231": [2.92, 2.82, 2.78, 2.84, 2.95, 3.01, 3.17], "Al125–O215": [2.39, 2.19, 2.01, 1.99, 1.99, 2.0, 2.01], "Al130–O190": [2.71, 2.4, 2.06, 1.91, 1.85, 1.77, 1.78], "Al130–O219": [1.84, 1.87, 2.25, 2.84, 2.97, 2.87, 2.85], "Al147–H231": [1.63, 1.64, 1.66, 1.67, 1.87, 2.15, 2.31], "Al151–H231": [2.97, 2.97, 2.98, 2.99, 2.89, 2.79, 2.8], "Al153–O215": [1.98, 2.13, 2.41, 2.47, 2.47, 2.45, 2.41], "O190–H232": [0.98, 0.97, 0.98, 1.0, 1.32, 2.07, 2.47], "H231–H232": [1.62, 1.85, 1.76, 1.5, 0.95, 0.76, 0.75]}}}, "hydrogen's_vibrations_in_r²SCAN": {"moving_atoms_with_all_others_held": ["H231", "H232"], "harmonic_modes_per_cm": {"start": [450, 621, 796, 1056, 1778, 3390], "top": ["320i", 615, 631, 1235, 1290, 1877], "end": [198, 397, 476, 524, 701, 4213]}, "zero_point_energy_to_add_eV": {"barrier": {"H": -0.151, "D": -0.107}, "reverse_barrier": {"H": -0.053, "D": -0.038}, "reaction_energy": {"H": -0.098, "D": -0.069}}}, "rates": {"about": "Estimates as (kT/h) exp(−barrier/kT), with any zero-point term above, and with no entropy or tunnelling. They are for atoms that already lie as at that end, so the supply of a reactant isn't in them. A barrier under 0.15 eV has none, nor has a path with no top between its ends, or an end that is held or that lies over a dip. The isotope ratio is from the harmonic partition functions of the modes above. An error of 0.1 eV is a factor of 18 at 125 °C, and of 6 at 400 °C.", "forward at 125 °C": {"log10_per_second": {"HSE06": 5.2, "HISS": 4.5, "r²SCAN": 6.9}, "spread_in_decades": 2.4, "rate_over_that_with_D_for_every_moving_H": 4.1}, "forward at 400 °C": {"log10_per_second": {"HSE06": 8.6, "HISS": 8.1, "r²SCAN": 9.6}, "spread_in_decades": 1.5, "rate_over_that_with_D_for_every_moving_H": 2.5}, "reverse at 125 °C": {"log10_per_second": {"HSE06": 8.0, "HISS": 6.6, "r²SCAN": 8.5}, "spread_in_decades": 1.9, "rate_over_that_with_D_for_every_moving_H": 2.7}, "reverse at 400 °C": {"log10_per_second": {"HSE06": 10.2, "HISS": 9.4, "r²SCAN": 10.5}, "spread_in_decades": 1.1, "rate_over_that_with_D_for_every_moving_H": 2.2}}, "electrons_in_HSE06": {"gap of bixbyite In₂O₃, eV": 2.6, "start": {"iao_charges": {"H231": -0.28, "H232": 0.39, "Al147": 1.14, "Al151": 1.34, "In48": 1.27, "O190": -0.77}}, "top": {"iao_charges": {"H231": -0.21, "H232": 0.26, "Al147": 1.28, "Al151": 1.32, "In48": 1.26, "O190": -0.83}}, "end": {"iao_charges": {"H231": 0.09, "H232": 0.02, "Al147": 1.33, "Al151": 1.3, "In48": 1.26, "O190": -0.91}}}, "ends_in_HSE06": {"start": [{"atom": "H231", "bonds_angstrom": {"Al147": 1.629}}, {"atom": "H232", "bonds_angstrom": {"O190": 0.97}}, {"atom": "Al147", "bonds_angstrom": {"H231": 1.629, "O119": 1.811, "O120": 1.811, "O178": 1.905, "O114": 1.982}}, {"atom": "Al151", "bonds_angstrom": {"O115": 1.718, "O172": 1.744, "O190": 1.778, "O227": 1.796}, "bond_angles_degrees": [97.6, 103.1, 106.9, 108.6, 112.0, 127.7]}, {"atom": "In48", "bonds_angstrom": {"O100": 2.083, "O172": 2.086, "O97": 2.15, "O114": 2.167, "O206": 2.291}}, {"atom": "O190", "bonds_angstrom": {"H232": 0.97, "Al151": 1.778, "In45": 2.231}, "bond_angles_degrees": [97.6, 105.1, 143.0]}], "end": [{"atom": "H231", "bonds_angstrom": {"H232": 0.755}}, {"atom": "H232", "bonds_angstrom": {"H231": 0.755}}, {"atom": "Al147", "bonds_angstrom": {"O119": 1.75, "O120": 1.772, "O114": 1.824, "O178": 1.85}, "bond_angles_degrees": [87.6, 88.1, 95.1, 102.8, 137.7, 160.7]}, {"atom": "Al151", "bonds_angstrom": {"O190": 1.729, "O115": 1.729, "O172": 1.742, "O227": 1.804}, "bond_angles_degrees": [99.2, 101.4, 106.4, 111.1, 112.1, 124.4]}, {"atom": "In48", "bonds_angstrom": {"O100": 2.071, "O172": 2.098, "O97": 2.116, "O206": 2.169, "O114": 2.281}}, {"atom": "O190", "bonds_angstrom": {"Al151": 1.729, "Al130": 1.771, "In45": 2.227}, "bond_angles_degrees": [101.9, 117.1, 139.3]}]}, "near_atoms_in_HSE06_angstrom": {"start": {"H232": [0.59, 0.19, 0.02], "H231": [-1.07, -0.08, 0.43], "O190": [1.08, -0.25, -0.7], "Al151": [1.1, -1.97, -0.25], "In45": [0.53, 1.16, -2.34], "O188": [0.21, 2.47, 1.0], "O115": [1.28, -1.93, 1.46], "Al147": [-2.55, 0.55, 0.7], "Al130": [3.44, 0.85, -0.29], "O194": [-0.63, 2.57, -1.3], "Al138": [-0.28, 1.62, 2.47], "O172": [-0.15, -2.76, -1.18], "In48": [-1.77, -1.65, -1.89], "O118": [2.27, 1.98, -1.08], "O176": [2.92, 0.49, 1.34], "O110": [0.58, 0.21, 3.2], "O178": [-2.02, 1.24, 2.39], "O114": [-3.19, -0.28, -0.99], "O97": [-0.74, -0.35, -3.26], "Al134": [2.12, -0.73, 2.56], "Al121": [-1.39, 3.29, 0.17], "O119": [-2.9, 2.27, 0.28], "O227": [2.51, -2.75, -1.05], "O104": [2.08, 0.12, -3.37], "O120": [-3.77, -0.57, 1.44], "O197": [-1.93, -1.36, 3.63], "O113": [4.35, -0.55, -0.95], "O206": [-3.26, -2.91, -0.69], "Al143": [-4.34, -1.53, 0.01], "Al153": [3.57, 1.7, 2.53], "In44": [1.11, -4.14, -2.29], "Al136": [-3.63, -0.92, 3.2], "Al158": [-3.33, 1.99, 3.36], "O215": [3.33, 0.14, 3.73], "O100": [-2.7, -2.65, -3.45], "Al156": [-2.76, -4.57, 0.6], "In47": [3.39, 3.67, -2.03], "O219": [4.78, 2.08, -0.52], "O183": [-4.84, 2.28, 2.34], "Al125": [3.89, -2.04, 4.61]}, "top, those over 0.1 Å from the start": {"H232": [0.0, 0.0, 0.0], "H231": [-0.88, 0.03, 0.33], "O190": [1.14, -0.28, -0.62], "Al147": [-2.63, 0.62, 0.7], "Al130": [2.82, 0.42, -0.31], "O176": [2.88, 0.42, 1.44], "O114": [-3.18, -0.19, -0.92], "Al134": [2.08, -0.82, 2.63], "O113": [4.25, -0.48, -0.92], "O206": [-3.29, -2.81, -0.72], "Al153": [3.58, 1.79, 2.37], "O215": [3.3, -0.15, 3.9], "In47": [3.48, 3.67, -1.97], "O219": [4.89, 2.51, -0.77], "O183": [-4.81, 2.29, 2.23], "Al125": [3.83, -1.92, 4.59]}, "end, those over 0.1 Å from the start": {"H232": [-0.78, -0.26, 0.42], "H231": [-1.03, -0.7, 0.98], "O190": [1.35, -0.32, -0.81], "Al147": [-2.82, 0.72, 0.73], "Al130": [2.88, 0.45, -0.34], "O194": [-0.72, 2.49, -1.25], "O114": [-3.12, -0.09, -0.88], "O119": [-2.93, 2.42, 0.33], "O206": [-3.36, -2.69, -0.83], "Al143": [-4.41, -1.44, -0.01], "Al153": [3.58, 1.76, 2.39], "O215": [3.3, -0.12, 3.86], "Al156": [-2.7, -4.65, 0.74], "O219": [4.85, 2.46, -0.75], "Al125": [3.82, -1.92, 4.57]}}, "other_routes_in_r²SCAN": ["Its top lies 0.14 eV over the given one's."], "run_times": ["r²SCAN relaxation in our DFT code (230 atoms): 73 s on 16 vCPUs (AMD EPYC).", "r²SCAN single point with a search for lower states in our DFT code, 4 runs (230 to 231 atoms): 100 to 122 s each on 16 vCPUs (AMD EPYC).", "sketches of the reaction's routes from a model of springs: 6 s on 2 vCPUs (AMD EPYC).", "searches for saddles and their ends with a learned potential, and not DFT (231 atoms): 42 s on one shared H100.", "r²SCAN single point in our DFT code, 4 runs (231 atoms): 32 to 68 s each on 16 vCPUs (AMD EPYC).", "r²SCAN relaxation of a reaction's end in our DFT code, 8 runs (231 atoms): 60 to 146 s each on 16 vCPUs (AMD EPYC, Intel Xeon).", "r²SCAN elastic band in our DFT code, 2 runs (231 atoms): 601 to 803 s each on 16 vCPUs (AMD EPYC, Intel Xeon).", "HSE06 relaxation in our DFT code (230 atoms): 186 s on 16 vCPUs (AMD EPYC).", "HSE06 single point with a search for lower states in our DFT code (230 atoms): 371 s on 32 vCPUs (AMD EPYC).", "HSE06 relaxation of a reaction's end in our DFT code, 2 runs (231 atoms): 15 to 16 s each on one H200.", "HSE06 elastic band in our DFT code (231 atoms): 74 s on one H200.", "HSE06 single point with a search for lower states in our DFT code, 3 runs (231 atoms): 27 to 29 s each on one H200.", "HISS single point with a search for lower states in our DFT code, 3 runs (231 atoms): 45 to 61 s each on one H200.", "HISS single point with a search for lower states in our DFT code (230 atoms): 462 s on 32 vCPUs (AMD EPYC).", "r²SCAN displacements of hydrogen in our DFT code, 3 runs (231 atoms): 182 to 327 s each on 16 vCPUs (AMD EPYC, Intel Xeon)."]}